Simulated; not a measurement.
{"property": "capture of carriers at a defect's level", "host": "monoclinic HfO₂", "formula": "HfO2", "space_group": "P2_1/c", "defect": "N on a site of O next to Ta on a site of Hf", "symbol": "N_O–Ta_Hf", "level": "(+2/+1)", "lies_on": "site 2 of O's 2 kinds (3 Hf at a mean 2.08 Å in the crystal)", "series": ["Capture at the levels of N_O–Ta_Hf in monoclinic HfO₂", "Capture at the (+2/+1) level of N_O in monoclinic HfO₂, alone and with a neighbouring defect", "Capture at the (+2/+1) level of Ta_Hf in monoclinic HfO₂, alone and with a neighbouring defect"], "method": "Every value is calculated by DFT, and not measured, in our plane-wave PAW DFT code. Each is under its method's name: the screened hybrid HSE06; DD-r²SCAN, which is r²SCAN with a share of 1/ε∞ = 0.22 of unscreened exact exchange; the middle-range hybrid HISS; or plain r²SCAN, whose gap is too narrow. The cell has 144 sites, on r²SCAN's lattice, with one mean-value k-point and smooth cutoffs centred on 510 eV (HSE06 and HISS) and 540 eV (DD-r²SCAN and r²SCAN). Each charge's start came from a search of many sites, shapes and spins in r²SCAN and HSE06, on an earlier build. HSE06 relaxed those starts. To find two states that a downhill path joins, one charge's structure is then given the other charge and relaxed. Each method relaxed both states at those spins, and followed each along the line through the minima, with closed shells kept unpolarised. Lower electronic states were searched for at both minima's structures, and not at the other points. The points take a looser SCF tolerance than the default, which moved a test's energy by under 0.2 meV. Where the carrier leaves its orbital on the defect, the difference of the two curves is extended as a straight line. Levels have Kumagai and Oba's correction (Phys. Rev. B 89, 195205), and count from that method's own band edges. The ions beyond the cell are added, as a second vibration that a point charge displaces, to the relaxation energies, Huang–Rhys factors, light, barriers and cross-sections. Cross-sections follow Alkauskas, Yan and Van de Walle (Phys. Rev. B 90, 075202), on each method's anharmonic curves. All take HSE06's electron–phonon coupling with the bands within 26 meV of the edge, uncorrected for the cell's charge, and a point charge's Sommerfeld factor at HSE06's harmonic mean mass. That analysis is by our own code. There is no spin–orbit coupling, dispersion term, vibrational entropy or narrowing of the gap by vibrations.", "lab_check": {"result": "This kind missed most of the marks that were set before it was compared with measurements. Only its levels passed. The figures are HSE06's, mostly for Si, Ge and GaN, and no gate oxide or silicon nitride was checked.", "levels": "Passed in HSE06 and DD-r²SCAN, and missed in the other two. 55 of 57 were found, and missed by 0.13 eV on average (10% of the gap), and by up to 0.67. DD-r²SCAN's missed by 0.13, HISS's by 0.18 and r²SCAN's by 0.28. Differences within a host missed by 0.14 eV, which is 90% of their mean size, though those over 0.2 eV had the right sign in 93% of pairs. The only three in oxides (Ga₂O₃ and ZnO) were all about 0.4 eV too shallow (34 to 71% of their depth). HSE06's gaps of GaN and AlN are 8% too narrow, and the other hybrids' 5 to 16% too wide. Oxides' gaps may be further off.", "relaxation_energies": "Missed. 20 were too large by 0.17 eV on average (53% of the measured mean), as an offset and not a factor, and the other hybrids' were larger still. In GaN about 0.07 eV of that comes from how the measured ones are defined. Changes within a host were good to 28%, and those over 0.1 eV had the right sign in 96% of pairs. Ten phonon energies were 37% too low, largely as they leave out the ions beyond the cell.", "light": "Missed. All 16 energies were too low, by 0.45 eV on average (17%; DD-r²SCAN's missed by 12% and HISS's by 11%) and by up to 1.3 in ZnO, though changes over 0.2 eV within a host all had the right sign. Ten widths in GaN were within 11% on average, but their order was unreliable.", "cross_sections": "Missed badly. 30 of 44 got a value. The 16 that release under three times their relaxation energy were off by a median factor of 10, and by up to 10⁵. The other 14 were off by a median factor of about 6,000, and by up to 10¹⁰ or more, nearly all too low, as were all 7 at attractive centres.", "barriers": "Missed. The cross-sections' own had a value for only 11, which missed by 0.02 eV on average, or as much as their size. Of the 16 classical barriers on the curves, 8 were under 0.1 eV, and the rest were 0.12 to 2.3 eV. So a high barrier or a small cross-section here doesn't show that the real capture is slow."}, "known_error": "A random sample, of 69 levels of 25 defects, was repeated in HSE06 in a cell about twice as large, at one k-point. In gaps over 2 eV the levels moved by 0.3% of the gap on average, the relaxation energies by 1.5% of their mean and the barriers by 5% of theirs. In narrower gaps those were 1.3%, 7% and 27%, the last mostly in a few cases. Cross-sections typically moved under twofold, but at worst by over 10⁵ (in Ge). By the later, fuller set of those repeats, about one in nine distances between the minima, and one in seven Huang–Rhys factors, moved by 10% or more. Searching 26 crossings in all coordinates changed their barriers by about 20% of their mean, and lowered 5 by over 0.1 eV. In a small cell, VASP's HSE06 repeated 172 sums of the two relaxation energies to 0.3% of their mean in the wider gaps, and to 0.5% in the narrower. In one more it ended in another electronic state, and was 55% higher. A barrier that rests on an extended curve is rough. Searching 61 defects again, with three times the random moves, found a lower state at 7 of their 183 stable charges (4%).", "definitions": "Q is the mass-weighted distance along the straight line from the higher charge's minimum (x = 0) to the lower's (x = 1). A charge's relaxation energy is its energy at the other's structure above its own minimum. Its phonon energy is from the cell's curvature along Q about that minimum, and its Huang–Rhys factor counts the phonons in its relaxation. A barrier on the curves is the least classical energy at which the two states meet, with the carrier at its band's edge. Tunnelling or a crossing off the line can make a real activation energy far lower, and a repulsive centre's field adds to it. Marcus's is (released − λ)²/4λ, for the mean relaxation energy λ, where the two are within twofold. A capture is inverted if it releases more than the final charge's relaxation energy. Light's energies are vertical ones, between the level and that band's edge. They're given where they lie in the gap and both charges keep the carrier on the defect, and don't show that it glows. A width is at half height, for a Gaussian. It takes one vibration along the line for all those in the cell, and so is narrower than they would give wherever soft and stiff ones both take part. A cross-section is for direct capture by many phonons alone, into one final structure, and is the coefficient over √(3kT/m), with the density-of-states mass. It leaves out capture through excited or hydrogen-like states, other vibrations, Auger capture and light, so a real one can be far larger. The carrier is taken to be in its band, though many oxides trap holes by themselves. A host's atom between the sites, with an empty site beside it, has sometimes just swung aside by about 1 Å, with its bonds whole. A small v is a vacancy.", "notes_with_values_in_HSE06_unless_they_name_another_method": ["In this host HSE06 traps a hole with no defect, about 0.11 eV from its band's edge. So a defect binds one only by as much as its level is deeper than that.", "Some of these results are doubtful; see the notes after them."], "band_gap_eV": {"HSE06": 5.72, "DD-r²SCAN": 6.58, "HISS": 6.58, "r²SCAN": 4.59}, "level_above_valence_band_eV": {"HSE06": 1.5, "DD-r²SCAN": 1.67, "HISS": 1.91, "r²SCAN": 0.52}, "distance_between_the_minima_u½Å": {"HSE06": 6.31, "DD-r²SCAN": 6.3, "HISS": 6.3, "r²SCAN": 6.27}, "longest_move_of_an_atom_Å": {"HSE06": 0.98, "DD-r²SCAN": 0.98, "HISS": 0.98, "r²SCAN": 0.99}, "part_of_each_relaxation_energy_from_ions_beyond_the_cell_eV": 0.28, "states": [{"charge": 2, "net_spin_μB": 0, "structure_in_HSE06": "One N lies 0.48 Å from a 3-fold site of O, with 1 O at 1.47 Å, 1 Ta at 2.07 Å and 2 Hf at 2.18 to 2.21 Å. One Ta lies on a 7-fold site of Hf, with 6 O at 1.92 to 2.22 Å and 1 N at 2.07 Å. Those two atoms are 2.07 Å apart. Of the host's other atoms, these have drawn together: O–Hf from 3.74 to 2.87 Å. Of the host's other atoms, these have drawn apart: Hf–O from 2.14 to 3.20 Å.", "relaxation_is_a_rough_one_from_an_extended_curve_in": "r²SCAN", "relaxation_energy_eV": {"HSE06": 2.21, "DD-r²SCAN": 2.21, "HISS": 2.52, "r²SCAN": 1.45}, "phonon_energy_meV": {"HSE06": 69, "DD-r²SCAN": 67, "HISS": 73, "r²SCAN": 61}, "Huang_Rhys_factor": {"HSE06": 31.0, "DD-r²SCAN": 32.0, "HISS": 34.0, "r²SCAN": 22.0}}, {"charge": 1, "net_spin_μB": 1, "structure_in_HSE06": "One N lies on a 3-fold site of O, with 1 Ta at 2.02 Å, 2 Hf at 2.16 to 2.22 Å and 6 O at 2.54 to 2.80 Å. One Ta lies on a 7-fold site of Hf, with 6 O at 1.93 to 2.17 Å and 1 N at 2.02 Å. Those two atoms are 2.02 Å apart.", "relaxation_energy_eV": {"HSE06": 3.69, "DD-r²SCAN": 3.96, "HISS": 3.89, "r²SCAN": 3.71}, "phonon_energy_meV": {"HSE06": 38, "DD-r²SCAN": 39, "HISS": 40, "r²SCAN": 38}, "Huang_Rhys_factor": {"HSE06": 92.0, "DD-r²SCAN": 98.0, "HISS": 94.0, "r²SCAN": 94.0}}], "electron_capture": {"reaction": "N_O–Ta_Hf(+2) + e⁻ → N_O–Ta_Hf(+1)", "centre": "attractive", "energy_released_eV": {"HSE06": 4.22, "DD-r²SCAN": 4.91, "HISS": 4.67, "r²SCAN": 4.06}, "barrier_rests_on_an_extended_curve_in": "HSE06, DD-r²SCAN, HISS and r²SCAN", "barrier_on_the_curves_eV": {"HSE06": 0.01, "DD-r²SCAN": 0.05, "HISS": 0.0, "r²SCAN": 0.0}, "Marcus's_barrier_eV": {"HSE06": 0.14, "DD-r²SCAN": 0.27, "HISS": 0.17}, "emitted_light_eV": {"HSE06": 0.54, "DD-r²SCAN": 0.95, "HISS": 0.78, "r²SCAN": 0.36}, "no_cross_section": "No usable electron–phonon coupling was obtained."}, "hole_capture": {"reaction": "N_O–Ta_Hf(+1) + h⁺ → N_O–Ta_Hf(+2)", "centre": "repulsive", "energy_released_eV": {"HSE06": 1.5, "DD-r²SCAN": 1.67, "HISS": 1.91, "r²SCAN": 0.52}, "Marcus's_barrier_eV": {"HSE06": 0.18, "DD-r²SCAN": 0.16, "HISS": 0.13}, "absorbed_light_that_frees_the_carrier_eV": {"HSE06": 5.18, "DD-r²SCAN": 5.63, "HISS": 5.8, "r²SCAN": 4.23}, "no_cross_section": "No usable electron–phonon coupling was obtained."}, "agreement_between_methods": {"the_level_lies": {"in the gap's lower half": "HSE06, DD-r²SCAN, HISS and r²SCAN"}, "the_lower_barrier_on_the_curves_is": {"the electron's": "HSE06, DD-r²SCAN, HISS and r²SCAN"}, "the_electron's_capture_is": {"inverted": "HSE06, DD-r²SCAN, HISS and r²SCAN"}, "the_hole's_capture_is": {"not inverted": "HSE06, DD-r²SCAN, HISS and r²SCAN"}, "range_of_λ_among_the_hybrids_as_percent_of_its_mean": 8}, "atoms_in_HSE06": {"orbital_that_takes_the_carrier": "By Löwdin's projections at x = 0.44 and one k-point, which can make like atoms differ, it has 52% on N1 (mostly p) and 23% on O1 (mostly p), and 1% on the half of the atoms that is furthest from the defect.", "bonds_and_near_distances_that_change_most_Å_from_+2_to_+1": ["O1–N1 1.475 → 2.800", "Hf4–O1 3.204 → 2.160", "O1–Hf1 2.870 → 3.779", "Hf3–O1 2.213 → 2.049", "Hf2–O11 2.092 → 2.225", "O12–Hf4 2.026 → 2.136"], "columns": "atom | place at x = 0, in Å from the defect's middle | move to x = 1, in Å | moments at x = 0 and 1, in μB | Bader charges likewise", "nearest_atoms": ["N1 | -0.74 -0.68 -0.25 | -0.18 0.27 0.33 | 0.00 0.71 | -0.94 -1.22", "Ta1 | 0.74 0.68 0.25 | 0.01 0.02 0.06 | 0.00 0.03 | 3.04 3.05", "O1 | -0.63 -1.30 -1.59 | 0.04 0.02 -0.98 | 0.00 0.03 | -0.95 -1.35", "O2 | -0.50 1.96 0.98 | 0.04 0.09 0.00 | 0.00 0.06 | -1.31 -1.29", "O3 | 2.21 1.73 -0.63 | 0.04 0.03 -0.01 | 0.00 0.00 | -1.36 -1.38", "O4 | 1.34 -0.73 1.64 | 0.00 -0.01 0.02 | 0.00 0.00 | -1.38 -1.38", "O5 | -0.01 1.30 -1.58 | 0.01 0.01 0.04 | 0.00 0.01 | -1.34 -1.34", "Hf1 | -2.20 -1.97 0.72 | -0.03 0.00 0.05 | 0.00 0.04 | 2.76 2.75", "O6 | 1.84 -0.85 -0.88 | -0.12 0.01 0.01 | 0.00 0.02 | -1.38 -1.39", "Hf2 | -1.86 0.35 -1.85 | 0.10 -0.12 -0.03 | 0.00 0.02 | 2.72 2.75", "O7 | 1.81 1.70 1.91 | 0.00 -0.01 -0.01 | 0.00 0.00 | -1.39 -1.39", "O8 | -3.33 -0.88 -0.89 | 0.03 -0.03 0.00 | 0.00 0.01 | -1.41 -1.41", "O9 | -0.52 -3.11 1.06 | 0.04 0.11 -0.05 | 0.00 0.02 | -1.35 -1.35", "O10 | -1.38 -1.18 2.49 | -0.10 -0.14 0.17 | 0.00 0.01 | -1.36 -1.35", "Hf3 | 1.19 -2.39 -2.21 | -0.07 0.02 -0.10 | 0.00 0.00 | 2.77 2.78", "O11 | -2.84 1.76 -0.66 | 0.01 0.00 -0.01 | 0.00 0.01 | -1.40 -1.41", "Hf4 | -1.40 -2.02 -4.61 | 0.06 0.08 0.13 | 0.00 0.00 | 2.75 2.77", "O12 | -2.01 -3.43 -5.93 | 0.02 0.02 0.04 | 0.00 0.00 | -1.39 -1.41"]}, "curves_in_HSE06": {"columns": "x | Q in u½Å | the cell's energy in eV above its own minimum, of N_O–Ta_Hf(+2) | of N_O–Ta_Hf(+1). Brackets mark a point that the curve leaves out, as one charge's electrons are changing their state there or before it, and a dash one that wasn't obtained.", "points": ["-0.27 | -1.70 | 2.669 | (6.304)", "-0.22 | -1.36 | 1.457 | (5.054)", "-0.15 | -0.97 | 0.633 | (4.187)", "-0.11 | -0.68 | 0.276 | (3.795)", "0.00 | 0.00 | 0.000 | (3.402)", "0.11 | 0.70 | 0.169 | 3.045", "0.22 | 1.40 | 0.524 | 2.381", "0.33 | 2.10 | 0.922 | 1.751", "0.44 | 2.81 | 1.283 | 1.250", "0.56 | 3.51 | 1.564 | 0.850", "0.67 | 4.21 | 1.744 | 0.522", "0.78 | 4.91 | 1.830 | 0.258", "0.89 | 5.61 | 1.863 | 0.072", "1.00 | 6.31 | 1.921 | 0.000", "1.16 | 7.32 | 2.234 | 0.203", "1.27 | 7.99 | 2.722 | 0.646", "1.37 | 8.66 | 3.560 | 1.452", "1.47 | 9.28 | 4.788 | 2.659"]}, "host_crystal": {"primitive_cell_Å": ["5.1136 0.0000 -0.0068", "0.0000 5.1816 0.0000", "-0.8647 0.0000 5.2237"], "supercell_matrix": [[-1, 2, -1], [1, 2, 1], [2, -1, -1]], "nearest_image_Å": 12.4, "means_over_directions_in_r²SCAN": {"optical_permittivity": 4.55, "static_permittivity": 17.6, "mean_longitudinal_optical_phonon_meV": 83}, "masses_of_one_band_and_valley_in_HSE06": {"electron": {"density_of_states": 1.6, "harmonic_mean": 1.3}, "hole": {"density_of_states": 3.1, "harmonic_mean": 2.7}}}, "notes_on_the_results": {"notes_with_values_in_HSE06_unless_they_name_another_method": ["N_O–Ta_Hf(+2) is never the lowest charge (a negative U), by at least 0.10 eV: +3 and 0 are equal at 1.42 eV from the valence band's edge, though their lowest states and its own aren't all on one kind of site.", "At the other charge's structure N_O–Ta_Hf(+2) has a lower electronic state than the one whose values are given: by 0.66 eV in HSE06 (net spin 2 μB), 0.60 eV in DD-r²SCAN (net spin 0 μB) and 0.93 eV in HISS (net spin 2 μB).", "N_O–Ta_Hf(+1) is never the lowest charge (a negative U), by at least 0.17 eV: +3 and 0 are equal at 1.42 eV from the valence band's edge, though their lowest states and its own aren't all on one kind of site.", "In HSE06, DD-r²SCAN, HISS and r²SCAN the carrier changes its orbital on the defect between the minima. The curves keep to one orbital, so barriers beyond that change are less sure.", "In HSE06, DD-r²SCAN, HISS and r²SCAN an atom moves by over 0.6 Å, so one straight vibration describes the change only roughly."]}, "run_times": ["HSE06 relaxation and search for lower electronic states in our DFT code, 3 runs (144 atoms): 34 to 53 s each on one H100.", "HSE06 in our DFT code: both charges' relaxations, the points of both curves, and the searches for lower electronic states (144 atoms): 459 s on one H100.", "HSE06 relaxation of the perfect supercell, and band edges in the primitive cell, in our DFT code (144 atoms): 19 s on one H200.", "HSE06 electron–phonon couplings with the band edges in our DFT code (144 atoms): 70 s on one H100.", "DD-r²SCAN in our DFT code: both charges' relaxations, the points of both curves, and the searches for lower electronic states (144 atoms): 502 s on one H100.", "DD-r²SCAN relaxation of the perfect supercell, and band edges in the primitive cell, in our DFT code (144 atoms): 17 s on one H200.", "HISS in our DFT code: both charges' relaxations, the points of both curves, and the searches for lower electronic states (144 atoms): 558 s on one H100.", "HISS relaxation of the perfect supercell, and band edges in the primitive cell, in our DFT code (144 atoms): 49 s on one H200.", "r²SCAN in our DFT code: both charges' relaxations, the points of both curves, and the searches for lower electronic states (144 atoms): 1,883 s on 32 vCPUs (AMD EPYC 9755).", "r²SCAN relaxation of the perfect supercell, and band edges in the primitive cell, in our DFT code (144 atoms): 20 s on 32 vCPUs (AMD EPYC)."]}